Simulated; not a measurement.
{"formula": "Ca2Zn5Ga", "space_group": "Cmcm", "property": "plasma frequency and Fermi velocity", "method": {"name": "r²SCAN", "program": "The DFT code and BoltzTraP2 26.3.1", "known_error": "In our tests on 28 metals, its plasma frequencies missed the measured ones by 13% in the median and were mostly too high, most of all in the magnets Fe and FeSn, at 1.7 and 2.6 times the measured."}, "notes": ["BoltzTraP2 interpolated the bands from 2208 irreducible k-points. The sums over the Fermi surface are at 300 K, without spin–orbit coupling. The plasma frequency is Drude's, unscreened. All electrons are taken to have one mean free path λ, which isn't calculated. Correlations that make electrons heavier are left out."], "values": {"plasma_frequency_eV": 4.09, "rms_fermi_velocity_1e5_m_per_s": 5.1, "resistivity_times_mean_free_path_1e-16_ohm_m2": 16.3, "lowest_plasma_frequency_eV": 3.33, "highest_plasma_frequency_eV": 4.72, "resistivity_times_mean_free_path_along_best_axis_1e-16_ohm_m2": 12.5, "resistivity_times_mean_free_path_along_worst_axis_1e-16_ohm_m2": 24.1}, "structure": {"cell": {"a": 4.377, "b": 15.91, "c": 8.939}, "sites": [["Ca", "4a", 0, 0, 0], ["Ca", "4c", 0, 0.2011, 0.25], ["Zn", "4c", 0, 0.4, 0.25], ["Zn", "8f", 0, 0.1849, 0.6088], ["Zn", "8f", 0, 0.3478, 0.5192], ["Ga", "4c", 0, 0.5587, 0.25]], "relaxed_in": "r²SCAN", "starting_structure": "a calculated one from the Alexandria database"}, "ground_state": {"method": "r²SCAN", "program": "dft", "energy_above_hull_meV_per_atom": 34, "magnetic_order": "none"}, "notes_on_the_results": {"notes": ["The plasma frequency is 4.72 eV along a, 4.08 along c and 3.33 along b, with a root mean square of 4.09. On their own k-mesh, these sums have 0.48 states per eV and atom at the Fermi level.", "The resistivity times λ is 12.5 × 10⁻¹⁶ Ω m² along a, 15.9 along c and 24.1 along b, with a harmonic mean of 16.3."]}, "run_times": {"this_property": ["r²SCAN single point with band energies, 10 runs (16 atoms, 160 k-points): from 18 s (bands at 64 k-points) to 1.8 min (bands at 855 k-points) on 16 vCPUs (Intel Xeon), summing to 9.1 min.", "BoltzTraP2, band interpolation and Boltzmann transport, 5 runs (16 atoms, 10 bands): from 4 s (64 irreducible k-points) to 28 s (2,208 irreducible k-points) on 4 vCPUs (Intel Xeon), summing to 49 s.", "Together these used 2.5 vCPU-hours."]}}